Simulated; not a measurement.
{"formula": "RuGa3", "space_group": "P4_2/mnm", "property": "elastic stiffness", "method": {"name": "r²SCAN, from the stresses under strains of about 1% with the atoms relaxed, at 0 K", "program": "dft", "known_error": "In our tests of r²SCAN on semiconductors and insulators without moments, the bulk modulus was typically 6% from the measured one (167 crystals), and the shear modulus 4%, mostly too high (57)."}, "notes": ["The constants are the independent ones, in Voigt's notation, with x along a and y in the plane of a and b.", "The first three moduli are a polycrystal's, as Hill's means of Reuss's and Voigt's bounds, and they give the sound speeds and the Debye temperature. The hydrostatic bulk modulus is a single crystal's, in the limit of zero pressure. The minimum conductivity is Cahill's estimate of what vibrations alone would carry in the same solid fully disordered, at high temperature, and isn't the crystal's.", "An elastically stable crystal can still have unstable vibrations.", "The remaining notes are on the crystal's structure and ground state.", "In an intermetallic compound, boride, carbide or silicide of a transition metal, the gap in r²SCAN can be too wide as well as too narrow."], "values": {"bulk_modulus_GPa": 123, "shear_modulus_GPa": 71.0, "young_modulus_GPa": 178, "poisson_ratio": 0.26, "elastically_stable": true, "elastic_constants_GPa": {"C11": 219, "C12": 83.3, "C13": 88.0, "C33": 159, "C44": 84.2, "C66": 86.4}, "density_g_per_cm3": 7.34, "hydrostatic_bulk_modulus_GPa": 121, "bulk_modulus_bounds_GPa": [121, 124], "shear_modulus_bounds_GPa": [68.5, 73.4], "universal_anisotropy_index": 0.38, "bulk_over_shear_modulus": 1.73, "young_moduli_along_x_y_z_GPa": [163, 163, 108], "linear_compressibilities_along_x_y_z_per_TPa": [2.18, 2.18, 3.88], "longitudinal_sound_speed_km_per_s": 5.44, "transverse_sound_speed_km_per_s": 3.11, "mean_sound_speed_km_per_s": 3.46, "debye_temperature_K": 396, "minimum_lattice_thermal_conductivity_W_per_m_K": 0.96}, "structure": {"cell": {"a": 6.461, "c": 6.727}, "sites": [["Ru", "4f", 0.1598, 0.1598, 0], ["Ga", "4c", 0, 0.5, 0], ["Ga", "8j", 0.3455, 0.3455, 0.2655]], "relaxed_in": "r²SCAN", "starting_structure": "a measured one from the Crystallography Open Database"}, "ground_state": {"method": "r²SCAN", "program": "dft", "energy_above_hull_meV_per_atom": 0, "magnetic_order": "none"}, "run_times": {"this_property": ["r²SCAN relaxation in a fixed cell for the elastic constants, 4 runs (16 atoms, 192 k-points): from 17 s (3 steps) to 36 s (4 steps) on 16 vCPUs (AMD EPYC), summing to 1.7 min."]}}